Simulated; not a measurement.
{"formula": "Li5MoBr8", "space_group": "Cmmm", "property": "relaxed structure and formation energy", "method": {"name": "r²SCAN+U (U = 2.7 eV on Mo)", "program": "dft", "known_error": "On oxides and halides with a U in our tests, it missed measured formation enthalpies by 0.03 eV per atom and volumes by 1% on average. Its competing phases and elements may have used any of our builds. Put on one zero, their energies agreed within 0.13 meV per atom in nine of ten, but about one magnetic run in fifty ended in another state."}, "notes": ["A learned potential took the relaxation's first steps, and DFT finished it. No distortion of lower symmetry was looked for, except any that an order of spins or orbitals brings, so the crystal may be unstable against one.", "The hull is built from a list of measured and predicted phases of these elements, in the same method. Most of those were relaxed by a learned potential and then loosely by DFT, which in a few left the potential's cell as it was.", "The energies of the metals with a U, and of O₂, F₂ and Cl₂, each have a shift that is fitted to measured formation enthalpies.", "A label such as Li1 counts that element's sites, in the structure's order.", "The formation energy is relative to bcc Li, Mo's fitted energy and solid Br₂.", "Our list of phases has no other structure of this formula, so none was compared.", "Its gap is called direct or indirect in the zone of the magnetic cell, which is twice as large as the crystal's primitive cell and folds its bands.", "The gap in r²SCAN+U may be too narrow, but a U on Mo or W can also open a gap in a crystal that is really a metal.", "r²SCAN+U can choose the wrong magnetic order, or give one to a crystal that really has none."], "caution": "Some of these results are doubtful; see the notes after them.", "structure": {"cell": {"a": 7.788, "b": 10.944, "c": 7.785}, "sites": [["Li", "2a", 0, 0, 0], ["Li", "8m", 0.25, 0.25, 0.2311], ["Mo", "2d", 0, 0, 0.5], ["Br", "4i", 0, 0.2483, 0], ["Br", "4j", 0, 0.2406, 0.5], ["Br", "8o", 0.2382, 0, 0.2603]], "relaxed_in": "r²SCAN+U (U = 2.7 eV on Mo)", "before_relaxation": {"source": "a calculated one, made by putting other elements into a structure from the Materials Project or the Crystallography Open Database and relaxing it with the learned potential PET-OMat", "space_group": "Cmmm", "cell": {"a": 7.822, "b": 10.993, "c": 7.817}, "sites": [["Li", "2a", 0, 0, 0], ["Li", "8m", 0.25, 0.25, 0.2326], ["Mo", "2d", 0, 0, 0.5], ["Br", "4i", 0, 0.2481, 0], ["Br", "4j", 0, 0.2379, 0.5], ["Br", "8o", 0.2358, 0, 0.2628]]}}, "values": {"formation_energy_eV_per_atom": -1.502, "energy_above_hull_meV_per_atom": 0, "band_gap_eV": 3.62, "gap_is_direct": true, "least_direct_gap_eV": 3.62, "density_g_per_cm3": 3.85, "volume_Å3_per_atom": 23.7, "magnetic_order": "antiferromagnetic", "kind_of_order_is_decided_in_this_method": false, "net_moment_μB_per_formula_unit": 0.0, "dimensions_of_bonding": 3, "is_polar": false, "nearest_neighbours_Å": {"Mo–Br": 2.63, "Li–Br": 2.65}, "neighbours": {"Li1": "6 Br (2 at 2.72 and 4 at 2.75 Å) [LiBr₆ octahedron, angles 85 to 95°]", "Li2": "6 Br (2 at 2.65, 2 at 2.75 and 2 at 2.86 Å) [LiBr₆ octahedron, angles 83 to 95°]", "Mo": "6 Br at 2.63 Å [MoBr₆ octahedron]", "Br1": "5 Li (4 at 2.65 and 1 at 2.72 Å)", "Br2": "1 Mo at 2.63 Å and 4 Li at 2.86 Å", "Br3": "1 Mo at 2.63 Å and 3 Li at 2.75 Å"}, "shortest_distances_of_other_pairs_Å": {"Li–Li": 3.6, "Li–Mo": 3.89}, "lowest_mixture_of_other_formulas": [{"formula": "LiBr", "space_group": "P6_3mc", "share_of_atoms": 0.714, "formation_energy_eV_per_atom": -1.743, "structure_is_from": "the Materials Project"}, {"formula": "MoBr3", "space_group": "C2/m", "share_of_atoms": 0.286, "formation_energy_eV_per_atom": -0.899, "structure_is_by_analogy": true}], "energy_above_that_mixture_meV_per_atom": 0}, "notes_on_the_results": {"notes": ["The lowest orders that were compared lie within 1 meV per magnetic atom of each other, so in this method the crystal would order only below about 10 K, if at all, unless other pairs of spins couple more strongly.", "Through its 6 Br, Li1 shares edges with 8 Li and 2 Mo. Through its 6 Br, Li2 shares edges with 6 Li and 2 Mo, and corners with 6 Li (Li–Br–Li 170 to 179°). Through its 6 Br, Mo shares edges with 10 Li.", "The LiBr in the mixture lies 7 meV per atom below its usual form, which is in space group Fm-3m (COD 9008664).", "The magnetic order is undecided, since the lowest states are too close to rank with confidence.", "The gap depends on the order: in r²SCAN+U and on the same k-points, another state, with a net moment of 3.0 μB per formula unit, has a gap that is 0.28 eV narrower.", "Occupations of the d shells' natural orbitals, out of 1 for each spin, with U = 2.7 eV on Mo: Mo, majority 0.99 × 3, 0.40, 0.39 and minority 0.30 × 2, 0.09, 0.08 × 2."]}, "run_times": {"relaxation_and_ground_state": ["The learned potential PET-MAD, first guess at the structure, which DFT may not use (14 atoms): 19 s on 4 vCPUs (AMD EPYC).", "r²SCAN+U single point, 8 runs: from 10 s (14 atoms, 32 k-points, light settings) to 61 s (28 atoms, 16 k-points, spin-polarised, light settings) on 4 vCPUs, summing to 3.6 min.", "r²SCAN+U single point, 2 runs (28 atoms, spin-polarised): 8 s (16 k-points, light settings) and 18 s (64 k-points) on 16 vCPUs.", "r²SCAN+U relaxation (14 atoms, 36 k-points, spin-polarised, 5 steps): 25 s on 4 vCPUs (Intel Xeon 6975P-C).", "r²SCAN+U single point with band energies, 2 runs (28 atoms, 64 k-points, spin-polarised): 36 s (bands at 61 k-points) and 2.0 min (bands at 60 k-points) on 16 vCPUs.", "Together these used 67 vCPU-minutes."]}}